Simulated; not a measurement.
{"formula": "In4IBrCl2", "space_group": "P2/m", "property": "relaxed structure and formation energy", "method": {"name": "r²SCAN+rVV10", "program": "our DFT code"}, "notes": ["A learned potential took the relaxation's first steps, and DFT finished it. No distortion of lower symmetry was looked for, except any that an order of spins or orbitals brings, so the crystal may be unstable against one.", "The values with spin–orbit coupling rest on a further run, with no atom moved. All the others leave it out. In our tests on six compounds, our DFT code and VASP differed by 0.01 eV per atom on average in the coupling's effect on the formation energy.", "The hull is built from a list of measured and predicted phases of these elements, in the same method. Most of those were relaxed by a learned potential and then loosely by DFT, which in a few left the potential's cell as it was.", "A label such as In1 counts that element's sites, in the structure's order.", "Our list of phases has no other structure of this formula, so none was compared."], "caution": "Some of these results are doubtful; see the notes after them.", "values": {"formation_energy_eV_per_atom": -0.747, "energy_above_hull_meV_per_atom": 74, "cohesive_energy_eV_per_atom": 2.77, "band_gap_eV": 1.05, "gap_is_direct": true, "least_direct_gap_eV": 1.05, "density_g_per_cm3": 4.92, "volume_Å3_per_atom": 31.08, "magnetic_order": "none", "formation_energy_with_spin_orbit_eV_per_atom": -0.737, "band_gap_with_spin_orbit_eV": 0.99, "least_direct_gap_with_spin_orbit_eV": 1.01, "dimensions_of_bonding": 3, "is_polar": false, "nearest_neighbours_Å": {"In–Cl": 2.96, "In–Br": 3.07, "In–I": 3.22}, "neighbours": {"In1": "1 Cl at 2.96 Å, 1 I at 3.22 Å, 2 Br at 3.35 Å and 1 In at 3.55 Å [InClIBr₂, all to one side, with angles of 78 and 116°]", "In2": "3 Cl (1 at 2.98 and 2 at 3.51 Å), 1 Br at 3.07 Å and 2 I at 3.46 Å [1 more Cl at 3.81 Å]", "I": "6 In (2 at 3.22 and 4 at 3.46 Å)", "Br": "6 In (2 at 3.07 and 4 at 3.35 Å)", "Cl1": "2 In at 2.98 Å (180° apart)", "Cl2": "6 In (2 at 2.96 and 4 at 3.51 Å, the nearest two 180° apart)"}, "lowest_mixture_of_other_formulas": [{"formula": "In7Cl9", "space_group": "Pa-3", "share_of_atoms": 0.444, "formation_energy_eV_per_atom": -1.137, "structure_is_from": "the Materials Project"}, {"formula": "InBr", "space_group": "Cmcm", "share_of_atoms": 0.25, "formation_energy_eV_per_atom": -0.741, "structure_is_from": "the Materials Project"}, {"formula": "InI", "space_group": "Cmcm", "share_of_atoms": 0.25, "formation_energy_eV_per_atom": -0.522, "structure_is_from": "the Materials Project"}, {"formula": "In", "share_of_atoms": 0.056}], "energy_above_that_mixture_meV_per_atom": 74}, "structure": {"cell": {"a": 5.6, "b": 5.692, "c": 9.575, "beta": 125.44}, "sites": [["In", "2m", 0.1498, 0, 0.7221], ["In", "2n", 0.3312, 0.5, 0.2433], ["I", "1a", 0, 0, 0], ["Br", "1f", 0, 0.5, 0.5], ["Cl", "1e", 0.5, 0.5, 0], ["Cl", "1g", 0.5, 0, 0.5]], "relaxed_in": "r²SCAN+rVV10", "before_relaxation": {"source": "a calculated one from the Alexandria database", "space_group": "P2/m", "cell": {"a": 8.095, "b": 4.716, "c": 8.169, "beta": 109.8}, "sites": [["In", "2m", 0.2672, 0, 0.7495], ["In", "2n", 0.2731, 0.5, 0.2657], ["I", "1a", 0, 0, 0], ["Br", "1f", 0, 0.5, 0.5], ["Cl", "1e", 0.5, 0.5, 0], ["Cl", "1g", 0.5, 0, 0.5]]}}, "notes_on_the_results": {"notes": ["The crystal's relaxation moved far from the starting structure.", "Through its 1 I, 2 Br and 1 Cl, In1 shares edges with 5 In, and corners with 10 In (In–Br/I/Cl–In 76 to 180°). Through its 2 I, 1 Br and 3 Cl, In2 shares edges with 8 In, and corners with 10 In (In–Br/I/Cl–In 76 to 180°).", "The formation energy is relative to fcc In, solid I₂, solid Br₂ and Cl₂ molecules.", "No moments survive from a start with parallel spins.", "The band gap is direct, at the zone-boundary point k = (0.5, 0.5, −0.5). Here k is in the reciprocal axes of the conventional cell.", "At its size, the gap in r²SCAN+rVV10 is typically 20 to 40% too narrow, by our tests, and can be under half the real one."], "on_the_method": {"known_error": "On compounds with a large volume per atom in our tests, it missed measured formation enthalpies by 0.06 eV per atom and volumes by 1.7% on average. Its competing phases and elements may have used any of our builds. Put on one zero, their energies agreed within 0.13 meV per atom in nine of ten, but about one magnetic run in fifty ended in another state."}}, "run_times": {"relaxation_and_ground_state": ["The learned potential PET-MAD, first guess at the structure, which DFT may not use (8 atoms): 9 s on 4 vCPUs (AMD EPYC).", "Our DFT code, r²SCAN+rVV10 single point, 2 runs (8 atoms): 10 s (24 k-points) and 13 s (32 k-points, spin-polarised) on 4 vCPUs (Intel Xeon).", "Our DFT code, r²SCAN+rVV10 relaxation (8 atoms, 32 k-points, 13 steps): 41 s on 4 vCPUs (Intel Xeon).", "Our DFT code, r²SCAN+rVV10 relaxation, 3 runs (8 atoms): from 11 s (72 k-points, 3 steps) to 22 s (72 k-points, 13 steps) on 16 vCPUs (Intel Xeon), summing to 48 s.", "Our DFT code, r²SCAN+rVV10 single point with band energies (8 atoms, 36 k-points, bands at 91 k-points): 4 s on 16 vCPUs (AMD EPYC).", "Our DFT code, r²SCAN+rVV10 single point with band energies (8 atoms, 36 k-points, bands at 10 k-points): 11 s on 4 vCPUs (Intel Xeon).", "Our DFT code, r²SCAN+rVV10+SOC single point with band energies (8 atoms, 24 k-points, bands at 11 k-points): 11 s on 16 vCPUs (Intel Xeon).", "Together these used 22 vCPU-minutes."]}}